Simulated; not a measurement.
{"formula": "CaB6", "space_group": "Pm-3m", "property": "the elastic constants, and the bulk, shear and Young's moduli, in HSE06", "method": {"name": "small strains in HSE06, starting from the crystal as relaxed in HSE06", "program": "dft", "run_in": "HSE06", "as_run": ["The DFT code strained the relaxed crystal in HSE06. Its stresses are corrected for a coarse k-mesh by runs of r²SCAN. r²SCAN has next to no gap there, so that correction is rough."], "in_general": "The crystal is relaxed in HSE06, with D3 dispersion if its ground state is in HSE06+D3 or has layers, chains or molecules, and strained slightly along each independent direction, in its magnetic order. Each cell's atoms are relaxed on a coarse k-mesh, and r²SCAN's change of stress on a fine one corrects for that, except in magnetic, correlated or nearly gapless insulators. The moduli are Hill's means at 0 K. The DFT code relaxes the crystal and each strained cell's atoms, and gives the stresses. Our own scripts combine them and fit the constants.", "caveats": ["Those differ slightly, which adds to the error of any difference between the runs, and can by itself fail a check."]}, "caution": "Some of these results are doubtful; see the notes after them.", "structure": {"cell": {"a": 4.135}, "sites": [["Ca", "1a", 0, 0, 0], ["B", "6f", 0.2025, 0.5, 0.5]], "relaxed_in": "HSE06", "starting_structure": "a measured one from the Crystallography Open Database"}, "values": {"bulk_modulus_in_HSE06_in_GPa": 156, "shear_modulus_in_HSE06_in_GPa": 92, "Young's_modulus_in_HSE06_in_GPa": 230}, "notes_on_the_results": {"notes": ["The DFT code strained the relaxed crystal in HSE06. Its stresses are corrected for a coarse k-mesh by runs of r²SCAN. r²SCAN has next to no gap there, so that correction is rough.", "Elastic constants in GPa (atoms relaxed under strains of about 2%): C₁₁ = 458, C₁₂ = 4.9, C₄₄ = 44.7.", "A polycrystal, by Hill's mean: bulk modulus 156 GPa, shear modulus 91.7 GPa, Young's modulus 230 GPa, Poisson's ratio 0.25. The crystal is so anisotropic that the mean is only a rough guide, since Reuss's and Voigt's bounds put the shear modulus between 65.9 and 117 GPa.", "With 500 k-points on the coarse mesh in place of 256, the bulk and shear moduli are 156 and 91.7 GPa, and single strains' stiffnesses move by up to 1%.", "Held at the hybrid's lattice and not its own, and with its atoms relaxed, r²SCAN gives a bulk modulus of 156 GPa and a shear modulus of 92.5 GPa."], "on_the_method": {"caveats": ["With 500 k-points on the coarse mesh in place of 256, the bulk and shear moduli are 156 and 91.7 GPa, and single strains' stiffnesses move by up to 1%."]}}, "run_times": {"this_calculation": ["r²SCAN relaxation in a fixed cell for the elastic constants, 3 runs (7 atoms, 16×16×16 k-mesh): from 3 s (3 steps) to 22 s (4 steps) on 16 vCPUs, summing to 39 s.", "HSE06 relaxation in a fixed cell for the elastic constants, 2 runs (7 atoms, 256 k-points, 3 steps): 8 to 10 s each on 16 vCPUs (AMD EPYC).", "r²SCAN single point for the elastic constants, 4 runs (7 atoms): from 7 s (256 k-points) to 9 s (500 k-points) on 4 vCPUs (Intel Xeon), summing to 31 s.", "r²SCAN single point for the elastic constants, 2 runs (7 atoms, 16×16×16 k-mesh): 4 to 7 s each on 16 vCPUs (AMD EPYC).", "HSE06 single point for the elastic constants, 2 runs (7 atoms, 500 k-points): 11 to 14 s each on 16 vCPUs (AMD EPYC).", "Together these used 27 vCPU-minutes."]}}